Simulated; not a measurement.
{"formula": "FrLiCu2Cl4", "space_group": "I222", "property": "relaxed structure and formation energy", "method": {"name": "r²SCAN+rVV10", "program": "dft", "known_error": "On compounds with a large volume per atom in our tests, it missed measured formation enthalpies by 0.06 eV per atom and volumes by 1.7% on average."}, "notes": ["A learned potential took the relaxation's first steps, and DFT finished it. No distortion of lower symmetry was looked for, except any that an order of spins or orbitals brings, so the crystal may be unstable against one.", "The values with spin–orbit coupling rest on a further run, with no atom moved. All the others leave it out.", "The hull is built from a list of measured and predicted phases of these elements, in the same method. Most of those were relaxed by a learned potential and then loosely by DFT, which in a few left the potential's cell as it was.", "The formation energy is relative to bcc Fr (a calculated form, as the solid has never been made), bcc Li, fcc Cu and Cl₂ molecules.", "Our list of phases has no other structure of this formula, so none was compared.", "Nearly all the compounds of Fr from which the hull is built are copies of like elements' compounds, so a missing competing phase is likelier than usual.", "r²SCAN binds monovalent Cu in halides too weakly against divalent Cu and the metal, by 0.3 to 0.5 eV for each Cu atom in our tests against measurement. So it makes the real CuCl, CuBr and CuI unstable, and halides with less Cu too stable.", "Francium has no stable isotope, so this crystal is radioactive.", "r²SCAN+rVV10 puts Cu's and Ag's filled d levels too high, so such a compound's gap is typically 1 to 2 eV too narrow, and can close."], "values": {"formation_energy_eV_per_atom": -1.383, "energy_above_hull_meV_per_atom": 56, "band_gap_eV": 2.69, "gap_is_direct": false, "least_direct_gap_eV": 3.17, "density_g_per_cm3": 3.74, "volume_Å3_per_atom": 27.68, "magnetic_order": "none", "formation_energy_with_spin_orbit_eV_per_atom": -1.382, "band_gap_with_spin_orbit_eV": 2.68, "least_direct_gap_with_spin_orbit_eV": 3.15, "dimensions_of_bonding": 3, "is_polar": false, "nearest_neighbours_Å": {"Cu–Cl": 2.12, "Li–Cl": 2.37, "Fr–Cl": 3.53}, "neighbours": {"Fr": "8 Cl (4 at 3.53 and 4 at 3.56 Å)", "Li": "4 Cl at 2.37 Å [LiCl₄ tetrahedron, angles 106 to 115°]", "Cu": "2 Cl at 2.12 Å (173° apart) and 1 Cu at 2.57 Å", "Cl": "1 Cu at 2.12 Å, 1 Li at 2.37 Å and 2 Fr at 3.53 and 3.56 Å"}, "shortest_distances_of_other_pairs_Å": {"Li–Cu": 3.36}, "lowest_mixture_of_other_formulas": [{"formula": "FrCuCl3", "space_group": "P6_122", "share_of_atoms": 0.625, "formation_energy_eV_per_atom": -1.452, "structure_is_by_analogy": true}, {"formula": "LiCl", "space_group": "Fm-3m", "share_of_atoms": 0.25, "formation_energy_eV_per_atom": -2.126, "structure_is_from": "the Materials Project"}, {"formula": "Cu", "share_of_atoms": 0.125}], "energy_above_that_mixture_meV_per_atom": 56}, "structure": {"cell": {"a": 6.215, "b": 8.032, "c": 8.872}, "sites": [["Fr", "2a", 0, 0, 0], ["Li", "2c", 0, 0, 0.5], ["Cu", "4j", 0, 0.5, 0.1447], ["Cl", "8k", 0.2269, 0.1581, 0.3396]], "relaxed_in": "r²SCAN+rVV10", "before_relaxation": {"source": "a guess, made by putting other elements into another crystal's structure, with its cell estimated from like compounds, by learned potentials and a fit to DFT's volumes", "space_group": "I222", "cell": {"a": 6.274, "b": 8.097, "c": 8.933}, "sites": [["Fr", "2a", 0, 0, 0], ["Li", "2c", 0, 0, 0.5], ["Cu", "4j", 0, 0.5, 0.1434], ["Cl", "8k", 0.2292, 0.1574, 0.3392]]}}, "notes_on_the_results": {"notes": ["The relaxed crystal is itself among the listed phases, one built by analogy with a form of CsLiCu₂Cl₄.", "No moments survive from a start with parallel spins.", "The band gap is indirect, from the zone-boundary point k = (0, 0, 1) to Γ. The least direct gap lies at Γ. Here k is in the reciprocal axes of the conventional cell."]}, "run_times": {"relaxation_and_ground_state": ["The learned potential PET-MAD, first guess at the structure, which DFT may not use (8 atoms): 14 s on 4 vCPUs (Intel Xeon).", "r²SCAN+rVV10 single point, 3 runs (8 atoms): from 23 s (32 k-points) to 50 s (45 k-points, spin-polarised) on 4 vCPUs (Intel Xeon), summing to 1.8 min.", "r²SCAN+rVV10 relaxation (8 atoms, 45 k-points, 6 steps): 1.7 min on 4 vCPUs (Intel Xeon).", "r²SCAN+rVV10 single point with band energies, 2 runs (8 atoms, 45 k-points): 34 s (bands at 8 k-points) and 44 s (bands at 51 k-points) on 4 vCPUs (Intel Xeon).", "r²SCAN+rVV10+SOC single point with band energies (8 atoms, 32 k-points, bands at 11 k-points): 33 s on 16 vCPUs (Intel Xeon).", "Together these used 29 vCPU-minutes."]}}